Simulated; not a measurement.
{"formula": "Sr3MoN4", "space_group": "C2/c", "property": "electronic permittivity and Born charges", "method": {"name": "HSE06 perturbation theory, with the ions held, on the structure from r²SCAN", "program": "dft", "known_error": "In our tests of HSE06 on 19 crystals without moments, the electronic permittivity was typically 2% from the measured one, and at worst 35% too low."}, "notes": ["The indices and the reflectance, at normal incidence, hold well below the gap and above the vibrations, and the polarisability is by Clausius and Mossotti's relation. A single permittivity is a mean over directions, and the single index and the reflectance follow from the mean electronic permittivity. The principal indices are listed lowest first, and the birefringence is their spread.", "Tensors have x along a and y in the plane of a and b, and a Born tensor is that of the atom at its site's listed position, with a row for each direction of the field. An element's sites are numbered in the structure's order.", "The structure's stability wasn't tested in HSE06.", "The remaining notes are on the crystal's structure and ground state.", "The gap in r²SCAN is typically 20 to 30% too narrow, by our tests."], "structure": {"cell": {"a": 17.855, "b": 10.307, "c": 9.899, "beta": 98}, "sites": [["Sr", "4e", 0, 0.0136, 0.25], ["Sr", "8f", 0.0219, 0.3392, 0.588], ["Sr", "8f", 0.1537, 0.2344, 0.0998], ["Sr", "8f", 0.1773, 0.1279, 0.4542], ["Sr", "8f", 0.1859, 0.4651, 0.7983], ["Mo", "4e", 0, 0.3346, 0.25], ["Mo", "8f", 0.1758, 0.1479, 0.7882], ["N", "8f", 0.0505, 0.2224, 0.3776], ["N", "8f", 0.065, 0.4335, 0.1568], ["N", "8f", 0.0978, 0.2536, 0.8359], ["N", "8f", 0.1396, 0.0023, 0.6921], ["N", "8f", 0.2348, 0.2468, 0.684], ["N", "8f", 0.2396, 0.0947, 0.9432]], "relaxed_in": "r²SCAN", "starting_structure": "a measured one from the Crystallography Open Database"}, "values": {"electronic_permittivity": 4.6, "refractive_index": 2.14, "principal_refractive_indices": [2.121, 2.138, 2.174], "birefringence": 0.053, "reflectance_below_the_gap": 0.132, "electronic_polarisability_Å3_per_formula_unit": 19.6, "electronic_permittivity_tensor": [[4.53, 0, -0.03], [0, 4.73, 0], [-0.03, 0, 4.54]], "born_charges_e": [{"site": "Sr1", "mean": 2.4, "tensor": [[2.98, 0, 0.01], [0, 2.82, 0], [0.22, 0, 1.38]]}, {"site": "Sr2", "mean": 2.46, "tensor": [[2.24, 0.05, 0.14], [0.25, 2.3, -0.05], [0.12, 0.25, 2.85]]}, {"site": "Sr3", "mean": 2.26, "tensor": [[2.34, -0.08, -0.22], [0.08, 2.13, 0.23], [-0.28, 0.28, 2.29]]}, {"site": "Sr4", "mean": 2.36, "tensor": [[2.08, -0.14, -0.28], [-0.27, 2.29, 0.06], [-0.2, 0.03, 2.72]]}, {"site": "Sr5", "mean": 2.47, "tensor": [[2.51, 0.07, 0.41], [0.11, 2.88, -0.45], [0.19, -0.33, 2.0]]}, {"site": "Mo1", "mean": 3.13, "tensor": [[2.74, 0, -0.66], [0, 3.41, 0], [-0.38, 0, 3.25]]}, {"site": "Mo2", "mean": 2.99, "tensor": [[2.91, -0.12, 0], [0, 3.17, 0.08], [-0.05, 0.39, 2.91]]}, {"site": "N1", "mean": -2.55, "tensor": [[-2.05, 0.95, -0.72], [0.98, -2.66, 0.88], [-0.76, 0.97, -2.93]]}, {"site": "N2", "mean": -2.66, "tensor": [[-3.03, -1.02, 0.78], [-1.09, -2.85, 0.64], [0.6, 0.64, -2.1]]}, {"site": "N3", "mean": -2.62, "tensor": [[-3.55, 1.41, 0.44], [1.32, -2.42, -0.35], [0.52, -0.44, -1.88]]}, {"site": "N4", "mean": -2.51, "tensor": [[-1.8, -0.6, -0.14], [-0.65, -3.47, -1.04], [-0.2, -1.25, -2.27]]}, {"site": "N5", "mean": -2.51, "tensor": [[-2.51, -1.05, 0.95], [-1.12, -2.52, 0.7], [0.95, 0.57, -2.51]]}, {"site": "N6", "mean": -2.46, "tensor": [[-2.01, 0.13, -1.04], [0.02, -1.95, 0.69], [-0.81, 0.39, -3.41]]}]}, "ground_state": {"method": "r²SCAN", "program": "dft", "energy_above_hull_meV_per_atom": 0, "magnetic_order": "none"}, "run_times": {"this_property": ["HSE06 single point (48 atoms, 6 k-points): 33 s on 16 vCPUs (AMD EPYC).", "HSE06 DFPT permittivity and Born charges with their ground state (48 atoms, 6 k-points, further k-points of its own for the field's response): 5.3 min on 32 vCPUs (Intel Xeon).", "Together these used 3.0 vCPU-hours."]}}